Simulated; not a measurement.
{"formula": "Tl2PbNpI8", "space_group": "P2/m", "property": "Bader charges", "method": {"name": "r²SCAN+U (U = 1 eV on Np), with Bader's analysis of the density", "program": "our DFT code", "known_error": "In our tests on over 100 crystals, our DFT code's and VASP's mean charges of an element differed by 0.01 e in the median, and by about 0.3 e at most, in perchlorates, where our DFT code's match a calculation with all the electrons."}, "notes": ["A Bader charge is not an oxidation state: in a salt it's usually smaller, and in an alloy it also counts how the atoms share the space.", "Our own script averages the atoms' charges, and gives any maximum of the density on a bond between two like atoms of a non-metal or metalloid to those atoms.", "The values leave out spin–orbit coupling.", "The remaining notes are on the crystal's structure and ground state.", "The ground state's moments on neptunium are the spins alone, without the orbital moments that spin–orbit coupling brings. The real moments on neptunium, and their order, may be quite different, or they may vanish.", "r²SCAN+U can choose the wrong magnetic order, or give one to a crystal that really has none."], "caution": "The crystal's structure or ground state is in some doubt; see the notes after the results.", "values": {"mean_charges_e": {"Tl": 0.62, "Pb": 1.05, "Np": 1.94, "I": -0.53}, "mean_basin_volumes_Å3": {"Tl": 34.9, "Pb": 27.9, "Np": 21.6, "I": 54.0}}, "structure": {"cell": {"a": 7.466, "b": 9.377, "c": 8.174, "beta": 90.87}, "sites": [["Tl", "2i", 0, 0.2463, 0], ["Pb", "1g", 0.5, 0, 0.5], ["Np", "1h", 0.5, 0.5, 0.5], ["I", "2m", 0.2588, 0, 0.1735], ["I", "2n", 0.2935, 0.5, 0.1878], ["I", "4o", 0.2587, 0.2671, 0.6336]], "relaxed_in": "r²SCAN+U (U = 1 eV on Np)", "starting_structure": "a calculated one from the Alexandria database"}, "ground_state": {"method": "r²SCAN+U", "program": "our DFT code", "energy_above_hull_meV_per_atom": 60, "magnetic_order": "antiferromagnetic", "kind_of_order_is_decided_in_this_method": false}, "notes_on_the_results": {"notes": ["The basins leave out 4% of the cell, where the density is under 0.001 electrons per bohr³.", "The remaining notes are on the crystal's structure and ground state.", "The magnetic order is undecided, since the lowest states are too close to rank with confidence. The spins lie 7.5 Å or more apart and hardly couple, so they would be paramagnetic at all but the lowest temperatures.", "The gap depends on the order: in r²SCAN+U and on the same k-points, another state, with a net moment of 3.0 μB per formula unit, has a gap that is 0.10 eV narrower.", "The ground state's band edges weren't searched for again with spin–orbit coupling, so its gap with that may be too wide."]}, "run_times": {"this_property": ["Our DFT code, r²SCAN+U single point with Bader charges (24 atoms, 36 k-points, spin-polarised): 2.8 min on 16 vCPUs (Intel Xeon)."]}}